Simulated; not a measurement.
{"series": "dissociative adsorption, as the site changes (reaction: PH₃(g) → PH₂* + H*; crystal: Si; face: (001)-2×1 with rebonded SB steps; cover of the other sites: H)", "what_changes": "the site", "about": "These values are gathered from the members' own records, and the series may have further members that aren't given here. A pair of members is compared in the methods that have both. The methods disagree on it if two put it in opposite orders, each by more than any stated margin, and it's otherwise too close to tell if one is within that margin. Signs are counted likewise. A percentage is null where the mean size is within the margin. Agreement between methods doesn't show that they're right.", "quantities": [{"quantity": "the barrier from the lowest earlier minimum on the surface to the saddle, in eV", "methods_and_checks": [{"for": ["at the two atoms of the upper terrace's last dimer (bare Si and bare Si)"], "about": "Plane-wave PAW DFT on slabs in the DFT code, with no zero-point terms. A learned potential proposed the structures, r²SCAN+rVV10 converged them, and any other method is a single point on those. This sort of step missed our check against measurements. Against 3 measured activation energies of hydrides' and HCl's sticking on Si(001) and Ge(001), with zero-point terms added and the lowest of our mechanisms for each, r²SCAN+rVV10 was off by 0.33 eV on average (98% of their mean size), and too low in each. On the same structures the error was 0.26 eV (77%) in HSE06-D3(BJ), 0.21 eV (62%) in rev-vdW-DF2, 0.19 eV (57%) in RPBE. An apparent activation energy of sticking is only a rough measure of the saddle's energy from the gas. RPBE has no dispersion term, so can put a state that dispersion binds, as it does a large adsorbed molecule, far too high. The methods' agreement is therefore also counted without it. A value “on a cluster” is a hybrid's on the slab, corrected to the named method on a cluster that is cut from it, and so isn't independent of that hybrid's."}, {"for": ["at two neighbouring rebonded atoms at a step's foot (bare Si and bare Si)"], "about": "Plane-wave PAW DFT on slabs in the DFT code, with no zero-point terms. A learned potential proposed the structures, r²SCAN+rVV10 converged them, and any other method is a single point on those. This sort of step missed our check against measurements. Against 3 measured activation energies of hydrides' and HCl's sticking on Si(001) and Ge(001), with zero-point terms added and the lowest of our mechanisms for each, r²SCAN+rVV10 was off by 0.33 eV on average (98% of their mean size), and too low in each. On the same structures the error was 0.26 eV (77%) in HSE06-D3(BJ), 0.21 eV (62%) in rev-vdW-DF2, 0.19 eV (57%) in RPBE. An apparent activation energy of sticking is only a rough measure of the saddle's energy from the gas. RPBE has no dispersion term, so can put a state that dispersion binds, as it does a large adsorbed molecule, far too high. The methods' agreement is therefore also counted without it."}], "members": [{"member": "at the two atoms of the upper terrace's last dimer (bare Si and bare Si)", "r²SCAN+rVV10": 0.55, "CCSD(T) on a cluster": 0.71, "HSE06-D3(BJ)": 0.58, "rev-vdW-DF2": 0.53, "RPBE": 0.52, "ωB97M-V on a cluster": 0.78}, {"member": "at two neighbouring rebonded atoms at a step's foot (bare Si and bare Si)", "r²SCAN+rVV10": 0.04, "HSE06-D3(BJ)": 0.06, "rev-vdW-DF2": 0.06, "RPBE": 0.06}], "agreement": {"margin": 0.03, "all methods but CCSD(T) on a cluster and RPBE and ωB97M-V on a cluster": {"on_each_member's_sign": {"agree": 2, "disagree": 0}, "on_each_pair's_order": {"agree": 1, "disagree": 0}}, "all methods": {"on_each_member's_sign": {"agree": 2, "disagree": 0}, "on_each_pair's_order": {"agree": 1, "disagree": 0}}, "HSE06-D3(BJ) against r²SCAN+rVV10": {"on_each_member's_sign": {"agree": 2, "disagree": 0}, "on_each_pair's_order": {"agree": 1, "disagree": 0}, "mean_difference": 0.025, "mean_absolute_difference_as_percent_of_the_mean_size": 8.5, "mean_absolute_difference_in_changes_between_members_as_percent_of_their_mean_size": 2.0}, "rev-vdW-DF2 against r²SCAN+rVV10": {"on_each_member's_sign": {"agree": 2, "disagree": 0}, "on_each_pair's_order": {"agree": 1, "disagree": 0}, "mean_difference": 0.0, "mean_absolute_difference_as_percent_of_the_mean_size": 6.8, "mean_absolute_difference_in_changes_between_members_as_percent_of_their_mean_size": 7.8}, "RPBE against r²SCAN+rVV10": {"on_each_member's_sign": {"agree": 2, "disagree": 0}, "on_each_pair's_order": {"agree": 1, "disagree": 0}, "mean_difference": -0.005, "mean_absolute_difference_as_percent_of_the_mean_size": 8.5, "mean_absolute_difference_in_changes_between_members_as_percent_of_their_mean_size": 9.8}}}, {"quantity": "the largest rise on the whole way from the reactants to the products, any desorption included, in eV", "methods_and_checks": [{"for": ["at the two atoms of the upper terrace's last dimer (bare Si and bare Si)"], "about": "Plane-wave PAW DFT on slabs in the DFT code, with no zero-point terms. A learned potential proposed the structures, r²SCAN+rVV10 converged them, and any other method is a single point on those. This sort of step missed our check against measurements. Against 3 measured activation energies of hydrides' and HCl's sticking on Si(001) and Ge(001), with zero-point terms added and the lowest of our mechanisms for each, r²SCAN+rVV10 was off by 0.33 eV on average (98% of their mean size), and too low in each. On the same structures the error was 0.26 eV (77%) in HSE06-D3(BJ), 0.21 eV (62%) in rev-vdW-DF2, 0.19 eV (57%) in RPBE. An apparent activation energy of sticking is only a rough measure of the saddle's energy from the gas. RPBE has no dispersion term, so can put a state that dispersion binds, as it does a large adsorbed molecule, far too high. The methods' agreement is therefore also counted without it. A value “on a cluster” is a hybrid's on the slab, corrected to the named method on a cluster that is cut from it, and so isn't independent of that hybrid's."}, {"for": ["at two neighbouring rebonded atoms at a step's foot (bare Si and bare Si)"], "about": "Plane-wave PAW DFT on slabs in the DFT code, with no zero-point terms. A learned potential proposed the structures, r²SCAN+rVV10 converged them, and any other method is a single point on those. This sort of step missed our check against measurements. Against 3 measured activation energies of hydrides' and HCl's sticking on Si(001) and Ge(001), with zero-point terms added and the lowest of our mechanisms for each, r²SCAN+rVV10 was off by 0.33 eV on average (98% of their mean size), and too low in each. On the same structures the error was 0.26 eV (77%) in HSE06-D3(BJ), 0.21 eV (62%) in rev-vdW-DF2, 0.19 eV (57%) in RPBE. An apparent activation energy of sticking is only a rough measure of the saddle's energy from the gas. RPBE has no dispersion term, so can put a state that dispersion binds, as it does a large adsorbed molecule, far too high. The methods' agreement is therefore also counted without it."}], "members": [{"member": "at the two atoms of the upper terrace's last dimer (bare Si and bare Si)", "r²SCAN+rVV10": 0.55, "CCSD(T) on a cluster": 0.71, "HSE06-D3(BJ)": 0.58, "rev-vdW-DF2": 0.53, "RPBE": 0.52, "ωB97M-V on a cluster": 0.78}, {"member": "at two neighbouring rebonded atoms at a step's foot (bare Si and bare Si)", "r²SCAN+rVV10": 0.04, "HSE06-D3(BJ)": 0.06, "rev-vdW-DF2": 0.06, "RPBE": 0.06}], "agreement": {"margin": 0.03, "all methods but CCSD(T) on a cluster and RPBE and ωB97M-V on a cluster": {"on_each_member's_sign": {"agree": 2, "disagree": 0}, "on_each_pair's_order": {"agree": 1, "disagree": 0}}, "all methods": {"on_each_member's_sign": {"agree": 2, "disagree": 0}, "on_each_pair's_order": {"agree": 1, "disagree": 0}}, "HSE06-D3(BJ) against r²SCAN+rVV10": {"on_each_member's_sign": {"agree": 2, "disagree": 0}, "on_each_pair's_order": {"agree": 1, "disagree": 0}, "mean_difference": 0.025, "mean_absolute_difference_as_percent_of_the_mean_size": 8.5, "mean_absolute_difference_in_changes_between_members_as_percent_of_their_mean_size": 2.0}, "rev-vdW-DF2 against r²SCAN+rVV10": {"on_each_member's_sign": {"agree": 2, "disagree": 0}, "on_each_pair's_order": {"agree": 1, "disagree": 0}, "mean_difference": 0.0, "mean_absolute_difference_as_percent_of_the_mean_size": 6.8, "mean_absolute_difference_in_changes_between_members_as_percent_of_their_mean_size": 7.8}, "RPBE against r²SCAN+rVV10": {"on_each_member's_sign": {"agree": 2, "disagree": 0}, "on_each_pair's_order": {"agree": 1, "disagree": 0}, "mean_difference": -0.005, "mean_absolute_difference_as_percent_of_the_mean_size": 8.5, "mean_absolute_difference_in_changes_between_members_as_percent_of_their_mean_size": 9.8}}}, {"quantity": "the saddle's energy from the gas, in eV", "methods_and_checks": [{"for": ["at the two atoms of the upper terrace's last dimer (bare Si and bare Si)"], "about": "Plane-wave PAW DFT on slabs in the DFT code, with no zero-point terms. A learned potential proposed the structures, r²SCAN+rVV10 converged them, and any other method is a single point on those. This sort of step missed our check against measurements. Against 3 measured activation energies of hydrides' and HCl's sticking on Si(001) and Ge(001), with zero-point terms added and the lowest of our mechanisms for each, r²SCAN+rVV10 was off by 0.33 eV on average (98% of their mean size), and too low in each. On the same structures the error was 0.26 eV (77%) in HSE06-D3(BJ), 0.21 eV (62%) in rev-vdW-DF2, 0.19 eV (57%) in RPBE. An apparent activation energy of sticking is only a rough measure of the saddle's energy from the gas. RPBE has no dispersion term, so can put a state that dispersion binds, as it does a large adsorbed molecule, far too high. The methods' agreement is therefore also counted without it. A value “on a cluster” is a hybrid's on the slab, corrected to the named method on a cluster that is cut from it, and so isn't independent of that hybrid's."}, {"for": ["at two neighbouring rebonded atoms at a step's foot (bare Si and bare Si)"], "about": "Plane-wave PAW DFT on slabs in the DFT code, with no zero-point terms. A learned potential proposed the structures, r²SCAN+rVV10 converged them, and any other method is a single point on those. This sort of step missed our check against measurements. Against 3 measured activation energies of hydrides' and HCl's sticking on Si(001) and Ge(001), with zero-point terms added and the lowest of our mechanisms for each, r²SCAN+rVV10 was off by 0.33 eV on average (98% of their mean size), and too low in each. On the same structures the error was 0.26 eV (77%) in HSE06-D3(BJ), 0.21 eV (62%) in rev-vdW-DF2, 0.19 eV (57%) in RPBE. An apparent activation energy of sticking is only a rough measure of the saddle's energy from the gas. RPBE has no dispersion term, so can put a state that dispersion binds, as it does a large adsorbed molecule, far too high. The methods' agreement is therefore also counted without it."}], "members": [{"member": "at the two atoms of the upper terrace's last dimer (bare Si and bare Si)", "r²SCAN+rVV10": -0.38, "CCSD(T) on a cluster": -0.08, "HSE06-D3(BJ)": -0.45, "rev-vdW-DF2": -0.31, "RPBE": 0.0, "ωB97M-V on a cluster": -0.16}, {"member": "at two neighbouring rebonded atoms at a step's foot (bare Si and bare Si)", "r²SCAN+rVV10": -0.92, "HSE06-D3(BJ)": -1.07, "rev-vdW-DF2": -1.0, "RPBE": -0.57}], "agreement": {"margin": 0.03, "all methods but CCSD(T) on a cluster and RPBE and ωB97M-V on a cluster": {"on_each_member's_sign": {"agree": 2, "disagree": 0}, "on_each_pair's_order": {"agree": 1, "disagree": 0}}, "all methods": {"on_each_member's_sign": {"agree": 1, "disagree": 0, "too_close_to_tell": 1}, "on_each_pair's_order": {"agree": 1, "disagree": 0}}, "HSE06-D3(BJ) against r²SCAN+rVV10": {"on_each_member's_sign": {"agree": 2, "disagree": 0}, "on_each_pair's_order": {"agree": 1, "disagree": 0}, "mean_difference": -0.11, "mean_absolute_difference_as_percent_of_the_mean_size": 16.9, "mean_absolute_difference_in_changes_between_members_as_percent_of_their_mean_size": 14.8}, "rev-vdW-DF2 against r²SCAN+rVV10": {"on_each_member's_sign": {"agree": 2, "disagree": 0}, "on_each_pair's_order": {"agree": 1, "disagree": 0}, "mean_difference": -0.005, "mean_absolute_difference_as_percent_of_the_mean_size": 11.5, "mean_absolute_difference_in_changes_between_members_as_percent_of_their_mean_size": 27.8}, "RPBE against r²SCAN+rVV10": {"on_each_member's_sign": {"agree": 1, "disagree": 0, "too_close_to_tell": 1}, "on_each_pair's_order": {"agree": 1, "disagree": 0}, "mean_difference": 0.365, "mean_absolute_difference_as_percent_of_the_mean_size": 56.2, "mean_absolute_difference_in_changes_between_members_as_percent_of_their_mean_size": 5.6}}}, {"quantity": "the adsorption energy, in eV", "methods_and_checks": [{"for": ["at the two atoms of the upper terrace's last dimer (bare Si and bare Si)"], "about": "Plane-wave PAW DFT on slabs in the DFT code, with no zero-point terms. A learned potential proposed the structures, r²SCAN+rVV10 converged them, and any other method is a single point on those. This sort of step missed our check against measurements. Against 3 measured activation energies of hydrides' and HCl's sticking on Si(001) and Ge(001), with zero-point terms added and the lowest of our mechanisms for each, r²SCAN+rVV10 was off by 0.33 eV on average (98% of their mean size), and too low in each. On the same structures the error was 0.26 eV (77%) in HSE06-D3(BJ), 0.21 eV (62%) in rev-vdW-DF2, 0.19 eV (57%) in RPBE. An apparent activation energy of sticking is only a rough measure of the saddle's energy from the gas. RPBE has no dispersion term, so can put a state that dispersion binds, as it does a large adsorbed molecule, far too high. The methods' agreement is therefore also counted without it. A value “on a cluster” is a hybrid's on the slab, corrected to the named method on a cluster that is cut from it, and so isn't independent of that hybrid's."}, {"for": ["at two neighbouring rebonded atoms at a step's foot (bare Si and bare Si)"], "about": "Plane-wave PAW DFT on slabs in the DFT code, with no zero-point terms. A learned potential proposed the structures, r²SCAN+rVV10 converged them, and any other method is a single point on those. This sort of step missed our check against measurements. Against 3 measured activation energies of hydrides' and HCl's sticking on Si(001) and Ge(001), with zero-point terms added and the lowest of our mechanisms for each, r²SCAN+rVV10 was off by 0.33 eV on average (98% of their mean size), and too low in each. On the same structures the error was 0.26 eV (77%) in HSE06-D3(BJ), 0.21 eV (62%) in rev-vdW-DF2, 0.19 eV (57%) in RPBE. An apparent activation energy of sticking is only a rough measure of the saddle's energy from the gas. RPBE has no dispersion term, so can put a state that dispersion binds, as it does a large adsorbed molecule, far too high. The methods' agreement is therefore also counted without it."}], "members": [{"member": "at the two atoms of the upper terrace's last dimer (bare Si and bare Si)", "r²SCAN+rVV10": -0.92, "CCSD(T) on a cluster": -0.79, "HSE06-D3(BJ)": -1.03, "rev-vdW-DF2": -0.84, "RPBE": -0.53, "ωB97M-V on a cluster": -0.94}, {"member": "at two neighbouring rebonded atoms at a step's foot (bare Si and bare Si)", "r²SCAN+rVV10": -0.96, "HSE06-D3(BJ)": -1.12, "rev-vdW-DF2": -1.06, "RPBE": -0.63}], "agreement": {"margin": 0.03, "all methods but CCSD(T) on a cluster and RPBE and ωB97M-V on a cluster": {"on_each_member's_sign": {"agree": 2, "disagree": 0}, "on_each_pair's_order": {"agree": 1, "disagree": 0}}, "all methods": {"on_each_member's_sign": {"agree": 2, "disagree": 0}, "on_each_pair's_order": {"agree": 1, "disagree": 0}}, "HSE06-D3(BJ) against r²SCAN+rVV10": {"on_each_member's_sign": {"agree": 2, "disagree": 0}, "on_each_pair's_order": {"agree": 1, "disagree": 0}, "mean_difference": -0.135, "mean_absolute_difference_as_percent_of_the_mean_size": 14.4, "mean_absolute_difference_in_changes_between_members_as_percent_of_their_mean_size": 125.0}, "rev-vdW-DF2 against r²SCAN+rVV10": {"on_each_member's_sign": {"agree": 2, "disagree": 0}, "on_each_pair's_order": {"agree": 1, "disagree": 0}, "mean_difference": -0.01, "mean_absolute_difference_as_percent_of_the_mean_size": 9.6, "mean_absolute_difference_in_changes_between_members_as_percent_of_their_mean_size": 450.0}, "RPBE against r²SCAN+rVV10": {"on_each_member's_sign": {"agree": 2, "disagree": 0}, "on_each_pair's_order": {"agree": 1, "disagree": 0}, "mean_difference": 0.36, "mean_absolute_difference_as_percent_of_the_mean_size": 38.3, "mean_absolute_difference_in_changes_between_members_as_percent_of_their_mean_size": 150.0}}}, {"quantity": "the reaction energy, in eV", "methods_and_checks": [{"for": ["at the two atoms of the upper terrace's last dimer (bare Si and bare Si)"], "about": "Plane-wave PAW DFT on slabs in the DFT code, with no zero-point terms. A learned potential proposed the structures, r²SCAN+rVV10 converged them, and any other method is a single point on those. This sort of step missed our check against measurements. Against 3 measured activation energies of hydrides' and HCl's sticking on Si(001) and Ge(001), with zero-point terms added and the lowest of our mechanisms for each, r²SCAN+rVV10 was off by 0.33 eV on average (98% of their mean size), and too low in each. On the same structures the error was 0.26 eV (77%) in HSE06-D3(BJ), 0.21 eV (62%) in rev-vdW-DF2, 0.19 eV (57%) in RPBE. An apparent activation energy of sticking is only a rough measure of the saddle's energy from the gas. RPBE has no dispersion term, so can put a state that dispersion binds, as it does a large adsorbed molecule, far too high. The methods' agreement is therefore also counted without it. A value “on a cluster” is a hybrid's on the slab, corrected to the named method on a cluster that is cut from it, and so isn't independent of that hybrid's."}, {"for": ["at two neighbouring rebonded atoms at a step's foot (bare Si and bare Si)"], "about": "Plane-wave PAW DFT on slabs in the DFT code, with no zero-point terms. A learned potential proposed the structures, r²SCAN+rVV10 converged them, and any other method is a single point on those. This sort of step missed our check against measurements. Against 3 measured activation energies of hydrides' and HCl's sticking on Si(001) and Ge(001), with zero-point terms added and the lowest of our mechanisms for each, r²SCAN+rVV10 was off by 0.33 eV on average (98% of their mean size), and too low in each. On the same structures the error was 0.26 eV (77%) in HSE06-D3(BJ), 0.21 eV (62%) in rev-vdW-DF2, 0.19 eV (57%) in RPBE. An apparent activation energy of sticking is only a rough measure of the saddle's energy from the gas. RPBE has no dispersion term, so can put a state that dispersion binds, as it does a large adsorbed molecule, far too high. The methods' agreement is therefore also counted without it."}], "members": [{"member": "at the two atoms of the upper terrace's last dimer (bare Si and bare Si)", "r²SCAN+rVV10": -2.35, "CCSD(T) on a cluster": -2.27, "HSE06-D3(BJ)": -2.4, "rev-vdW-DF2": -2.16, "RPBE": -1.88, "ωB97M-V on a cluster": -2.44}, {"member": "at two neighbouring rebonded atoms at a step's foot (bare Si and bare Si)", "r²SCAN+rVV10": -2.59, "HSE06-D3(BJ)": -2.68, "rev-vdW-DF2": -2.56, "RPBE": -2.18}], "agreement": {"margin": 0.03, "all methods but CCSD(T) on a cluster and RPBE and ωB97M-V on a cluster": {"on_each_member's_sign": {"agree": 2, "disagree": 0}, "on_each_pair's_order": {"agree": 1, "disagree": 0}}, "all methods": {"on_each_member's_sign": {"agree": 2, "disagree": 0}, "on_each_pair's_order": {"agree": 1, "disagree": 0}}, "HSE06-D3(BJ) against r²SCAN+rVV10": {"on_each_member's_sign": {"agree": 2, "disagree": 0}, "on_each_pair's_order": {"agree": 1, "disagree": 0}, "mean_difference": -0.07, "mean_absolute_difference_as_percent_of_the_mean_size": 2.8, "mean_absolute_difference_in_changes_between_members_as_percent_of_their_mean_size": 16.7}, "rev-vdW-DF2 against r²SCAN+rVV10": {"on_each_member's_sign": {"agree": 2, "disagree": 0}, "on_each_pair's_order": {"agree": 1, "disagree": 0}, "mean_difference": 0.11, "mean_absolute_difference_as_percent_of_the_mean_size": 4.5, "mean_absolute_difference_in_changes_between_members_as_percent_of_their_mean_size": 66.7}, "RPBE against r²SCAN+rVV10": {"on_each_member's_sign": {"agree": 2, "disagree": 0}, "on_each_pair's_order": {"agree": 1, "disagree": 0}, "mean_difference": 0.44, "mean_absolute_difference_as_percent_of_the_mean_size": 17.8, "mean_absolute_difference_in_changes_between_members_as_percent_of_their_mean_size": 25.0}}}]}